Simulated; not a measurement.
{"formula": "RbSrPS4", "space_group": "P2_1/m", "property": "band gap", "method": {"name": "HSE06, without phonons or spin–orbit coupling, but for the values that name the coupling", "program": "dft", "known_error": "In our tests on 150 semiconductors to which it gave 1 to 4 eV, HSE06 missed the measured gap by 0.3 eV on average, and was up to about 1 eV too narrow in ionic ones."}, "notes": ["Coordinates of k are in the reciprocal axes of the conventional cell."], "structure": {"cell": {"a": 6.492, "b": 6.689, "c": 9.025, "beta": 108.52}, "sites": [["Rb", "2e", 0.1984, 0.25, 0.4222], ["Sr", "2e", 0.2755, 0.25, 0.9597], ["P", "2e", 0.6905, 0.25, 0.8031], ["S", "2e", 0.8565, 0.25, 0.0392], ["S", "2e", 0.8927, 0.25, 0.6713], ["S", "4f", 0.5072, 0.5045, 0.2428]], "relaxed_in": "r²SCAN+rVV10", "starting_structure": "a calculated one from the Alexandria database"}, "values": {"band_gap_eV": 3.68, "gap_type": "direct", "valence_top_at": "zone-boundary point k = (0.5, 0, 0)", "conduction_bottom_at": "zone-boundary point k = (0.5, 0, 0)", "least_direct_gap_eV": 3.68, "band_gap_with_spin_orbit_eV": 3.68}, "ground_state": {"method": "r²SCAN+rVV10", "program": "dft", "energy_above_hull_meV_per_atom": 0, "band_gap_eV": 2.94, "magnetic_order": "none"}, "notes_on_the_results": {"notes": ["Spin–orbit coupling doesn't change the gap in r²SCAN on this structure, and so is taken not to change HSE06's."]}, "run_times": {"this_property": ["HSE06 single point with band energies (14 atoms, 24 k-points, bands at 4 k-points): 14 s on 16 vCPUs (AMD EPYC).", "r²SCAN single point, 2 runs (14 atoms): 11 s (24 k-points) and 13 s (96 k-points) on 4 vCPUs.", "r²SCAN single point with band energies (14 atoms, 24 k-points, bands at 84 k-points): 8 s on 16 vCPUs (AMD EPYC).", "r²SCAN single point with band energies (14 atoms, 24 k-points, bands at 36 k-points): 21 s on 4 vCPUs (Intel Xeon).", "r²SCAN+SOC single point with band energies (14 atoms, 24 k-points, with a search for the band edges over many further k-points): 18 s on 16 vCPUs (Intel Xeon).", "Together these used 14 vCPU-minutes.", "Of these, the runs added for a study of the band edges with spin–orbit coupling (methods run: r²SCAN, r²SCAN+SOC) used 9.9 vCPU-minutes.", "A calculation may also rest on runs that weren't added for it."]}}